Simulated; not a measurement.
{"formula": "CuNi3O4", "space_group": "Cmmm", "property": "surface energy and band edges", "of": {"face": "(2 0 1)", "termination": "CuNi3O4, with CuNi3O4 at 2.06 Å beneath it as cut"}, "method": {"name": "r²SCAN+U (U = 2.4 eV on Ni) on a slab, with HSE06 for the band edges that are marked so", "program": "dft"}, "notes": ["The cut breaks 16.6 Ni–O (2.06 to 2.11 Å) and 5.5 Cu–O (2.00 Å) bonds per nm², for the two new faces together.", "With a U, the d or f electrons at a face may have several states, and no other was sought.", "The slab is bare and stoichiometric. A learned potential (PET-OMat) chose its cut and starting positions, from which r²SCAN+U relaxed it, with its middle held.", "The remaining notes are on the crystal's structure and ground state.", "r²SCAN binds monovalent Cu in oxides too weakly against divalent Cu and the metal, by about 0.1 eV for each Cu atom in our test against measurement. So it makes Cu₂O unstable against CuO and Cu, though the real one is stable.", "r²SCAN+U can choose the wrong magnetic order, or give one to a crystal that really has none."], "caution": "Some of these results are doubtful; see the notes after them.", "structure": {"cell": {"a": 5.825, "b": 8.785, "c": 2.901}, "sites": [["Cu", "2a", 0, 0, 0], ["Ni", "2b", 0.5, 0, 0], ["Ni", "4f", 0.25, 0.25, 0.5], ["O", "4h", 0.236, 0, 0.5], ["O", "4i", 0, 0.2718, 0]], "relaxed_in": "r²SCAN+U (U = 2.4 eV on Ni)", "starting_structure": "a calculated one from the Materials Project", "slab": {"atoms": 80, "thickness_A": 20.6, "surface_cell": {"a": 6.01, "b": 6.02, "gamma": 86.2}}}, "values": {"surface_energy_J_per_m2": null, "ionisation_energy_eV": null, "electron_affinity_eV": null}, "ground_state": {"method": "r²SCAN+U", "program": "dft", "energy_above_hull_meV_per_atom": 48, "magnetic_order": "antiferromagnetic", "kind_of_order_is_decided_in_this_method": false}, "notes_on_the_results": {"notes": ["The slab, or the cell that it's set against, may not have kept the crystal's state of spins and orbitals, since the slab has under a quarter of that cell's gap. So its figures are unreliable, and none is given as a value.", "The remaining notes are on the crystal's structure and ground state.", "The magnetic order is undecided, since the lowest states are too close to rank with confidence.", "The gap depends on the order: in r²SCAN+U and on the same k-points, another state, with a net moment of 1.0 μB per formula unit, has a gap that is 0.07 eV narrower.", "The crystal has moments on Cu, which has no U, and in our tests on such compounds the gap in r²SCAN+U was typically a third of HSE06's."], "on_the_method": {"known_error": "None applies, since it gives no value."}}, "run_times": {"this_property": ["The learned potential PET-OMat, first guess at the structure, which DFT may not use (16 atoms): 12 s on 4 vCPUs (AMD EPYC).", "The learned potential PET-OMat, screening and relaxations of candidate slabs, 3 runs (at most 96 atoms): from 30 s (1 face) to 5.3 min (13 faces) on 16 vCPUs (AMD EPYC), summing to 7.4 min.", "r²SCAN+U single point, 16 runs (spin-polarised): from 19 s (16 atoms, 200 k-points) to 19 min (96 atoms, 42 k-points, cell with vacuum) on 16 vCPUs (AMD EPYC), summing to 66 min.", "r²SCAN+U single point, 2 runs (144 atoms, 42 k-points, spin-polarised, cell with vacuum): 11 to 19 min each on 32 vCPUs (AMD EPYC).", "r²SCAN+U relaxation in a fixed cell, 10 runs (spin-polarised, cell with vacuum): from 61 s (48 atoms, 16 k-points, 5 steps) to 13 min (144 atoms, 9 k-points, 5 steps) on 16 vCPUs (AMD EPYC), summing to 51 min.", "r²SCAN+U relaxation in a fixed cell, 2 runs (144 atoms, 20 k-points, spin-polarised, cell with vacuum, 5 steps): 12 to 14 min each on 32 vCPUs (AMD EPYC).", "r²SCAN+U single point with band energies, 2 runs (spin-polarised): 11 s (16 atoms, 5×5×5 k-mesh, bands at 1 k-point) and 9.0 min (80 atoms, 100 k-points, bands at 28 k-points, cell with vacuum) on 16 vCPUs (AMD EPYC).", "r²SCAN+U single point with band energies (16 atoms, 48 k-points, bands at 1 k-point, spin-polarised): 17 s on 4 vCPUs (AMD EPYC).", "r²SCAN+U single point with band energies (144 atoms, 42 k-points, bands at 17 k-points, spin-polarised, cell with vacuum): 14 min on 32 vCPUs (AMD EPYC).", "HSE06 single point with band energies (16 atoms, 48 k-points, bands at 3 k-points, spin-polarised): 33 s on 16 vCPUs (AMD EPYC).", "HSE06 single point, 3 runs (spin-polarised, cell with vacuum): from 9.8 min (48 atoms, 16 k-points) to 26 min (96 atoms, 6 k-points) on 16 vCPUs (AMD EPYC), summing to 46 min.", "HSE06 single point (96 atoms, 6 k-points, spin-polarised, cell with vacuum): 20 min on 32 vCPUs (Intel Xeon).", "Together these used 97 vCPU-hours.", "These runs were for 4 cuts of its faces together."]}}